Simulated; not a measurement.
{"property": "adsorption energy", "adsorbate": "pyridine", "adsorbate_name": "pyridine", "adsorbate_formula": "C5H5N", "surface": "TiN(111), with a full layer of O in the places of the next N", "series": ["Adsorption of aromatic rings on TiN(111), with a full layer of O in the places of the next N, changing the ring", "Adsorption of pyridine on TiN(111), changing how the surface is ended"], "definition": "The energy of the slab with one adsorbate, less those of the relaxed clean slab and the free adsorbate, so that a negative one means binding. It has no zero-point, thermal or spin–orbit term.", "method": "Plane-wave PAW DFT, with a dipole correction and Gaussian smearing of 0.2 eV, extrapolated to none. r²SCAN+rVV10 relaxed the slabs at a cutoff of 570 eV with a shifted 2×2 mesh, and their energies are single points with a shifted 3×3 mesh. rev-vdW-DF2 and vdW-DF2 each relaxed the lowest structure and its references again, with no search of its own (so a looser form may be lower in it) and with the slab scaled to its own lattice, at 510 eV (570 for vdW-DF2). The free adsorbate is in a box, at Γ with 0.01 eV of smearing, relaxed from a conformer that the learned potential OrbMol chose. The DFT code's cutoffs are the middle of a smooth edge, and its single points have its search for lower electronic states. The slab's runs have no spin.", "slab": "The slab was cut from the bulk crystal, with 7 atomic layers, of which 4 are Ti. The lowest 3 are held at the bulk's places. A held layer of O covers its back. Its cell has 48 Ti, 36 N and 24 O, and one adsorbate on one side, which is 1.08 per nm².", "search": "The learned potential PET-MAD with D3 and another learned potential proposed poses from 240 starts and 64 further moves. DFT took a few steps in 10 trials, and went on to relax 5. The search was for the whole molecule, and didn't look for its reactions, whose products may lie much lower. Starts were put in contact, so a barrier may lie between the gas and a structure here.", "known_errors": "This sort of face wasn't checked against measurements. On others r²SCAN+rVV10 mostly bound small adsorbates too strongly, with mean errors of 23% for atoms, radicals and CO on bare metals, 31% for other molecules there and 41% on bare conducting compounds. Against the RPA on its own structures, on Cu, Ru, Mo and TiN, r²SCAN+rVV10 bound molecules more strongly by 0.42 eV on average (44%, in 38 cases), and atoms and radicals by 0.45 eV (12%, in 17). rev-vdW-DF2 did so by 21% and 13%. In 70 random cases, two searches that were at least as thorough as this one differed by over 0.05 eV in five (by up to 1.2 eV, or about 50%), and in a sixth only one of them found a minimum with the molecule whole. So a lower structure is missed in a few per cent or more. In 25 cases, 1.3 to 2 times the area moved the energy by 0.02 eV on average (1%), and 0.19 at most. On ten metallic faces two more held layers moved CO's and O's energies by 0.06 eV on average (2%), and by 0.13 at most.", "notes": ["The full, ordered layer is an idealised ending."], "adsorption_energy_eV": {"r²SCAN+rVV10": -0.89, "rev-vdW-DF2": -0.79, "vdW-DF2": -1.38}, "agreement": "The 3 functionals agree on the sign. They span 0.59 eV, or 66% of r²SCAN+rVV10's value.", "in_r²SCAN+rVV10": {"geometry": {"about": "A bond here is a distance within 0.4 Å of the sum of two covalent radii, or 0.3 Å with H.", "binding": "Its N is bonded to 1 Ti of the surface. Within the slab 3 Ti–N bonds opened.", "bonds_to_the_surface": {"adsorbate N (which had bonds to 2 C) to surface Ti (which had 3 N and 3 O among its neighbours)": {"ang": [2.08], "bond_index_ICOBI": [0.52]}}, "height_of_its_lowest_N_over_the_outermost_O_ang": 2.42, "its_most_changed_bonds_free_and_adsorbed_ang": {"C–N": [[1.334, 1.347], [1.334, 1.345]]}, "angles_free_and_adsorbed_deg": {"at its bonded N": [[117.1], [119.8]]}, "largest_move_in_the_slab_but_for_H_ang": {"Ti": 1.31}, "shortest_distance_to_its_periodic_images_ang": 6.07}, "parts_of_the_energy_eV": {"straining_the_slab": 1.38, "straining_the_adsorbate": 0.05, "between_its_periodic_images_without_the_slab": 0.01, "joining_the_two_in_those_shapes": -2.33}, "rVV10's_term_within_the_whole_eV": -0.19, "bader_charges_e": {"net_on_the_adsorbate's_atoms": 0.1, "at_its_closest_bonds_before_and_after": {"adsorbate N (which had bonds to 2 C)": [-1.24, -1.35], "surface Ti (which had 3 N and 3 O among its neighbours)": [2.09, 2.17]}}, "dipole_of_the_free_adsorbate_debye": 2.27, "work_function_clean_and_covered_eV": [5.64, 2.8], "d_band_centre_of_the_clean_site_from_the_fermi_level_eV": {"Ti": 0.69}, "other_relaxed_structures": [{"binding": "No atom of it is within bonding distance of the surface, and it has no ordinary hydrogen bond.", "energy_from_the_same_zero_eV": -0.51}], "structure": {"about": "In Å, from the slab's nearest atom, with z along the outward normal.", "cell_ang": [[10.347, 0.0, 0.0], [-5.174, 8.961, 0.0], [0.0, 0.0, 30.0]], "adsorbate": ["C 0.03 0.35 4.83", "C 0.63 1.31 4.02", "C 0.60 1.15 2.65", "N 0.01 0.08 2.08", "C -0.57 -0.86 2.86", "C -0.57 -0.75 4.23", "H 0.04 0.46 5.90", "H 1.11 2.19 4.44", "H 1.04 1.87 1.97", "H -1.03 -1.69 2.34", "H -1.05 -1.52 4.83"], "nearest_atoms_of_the_slab": ["Ti 0.00 0.00 0.00", "O -0.90 -1.55 -0.23", "O 1.73 3.00 -0.36", "O -0.89 1.56 -0.26", "O 1.80 0.01 -0.25", "Ti 0.03 2.98 -1.40", "Ti 2.57 1.51 -1.40", "O -3.45 -3.00 -0.38", "O -0.87 -4.49 -0.38", "O -3.45 0.01 -0.37", "N 0.89 1.54 -2.58", "N -1.75 0.01 -2.57", "N 0.89 -1.51 -2.57"]}}, "as_the_other_functionals_relaxed_it": {"rev-vdW-DF2": {"lattice_longer_by_percent": 0.1, "bond_from_its_N_to_Ti_ang": 2.09}, "vdW-DF2": {"lattice_longer_by_percent": 2.5, "bond_from_its_N_to_Ti_ang": 2.12}}, "orbital_levels_from_the_vacuum_eV": {"about": "An empty level within 1.2 eV of the vacuum is left out.", "r²SCAN+rVV10": {"free_adsorbate": {"highest_filled": -6.22, "lowest_empty": -1.66}}}, "runs_below": "They are those on the slab with its adsorbate, and any that ran out of memory. The references' had like inputs, and are left out with their warnings. The first steps were stopped after six on purpose, which the DFT code can call a failure.", "run_times": ["relaxations with a learned potential, and not DFT (119 atoms): 25 s on one shared H100.", "search for poses with the learned potential PET-MAD-S 1.6.0 and D3 (119 atoms): 1,636 s on 16 vCPUs (AMD EPYC).", "r²SCAN+rVV10 first steps from several poses in the DFT code, 3 runs (119 atoms): 486 to 1,092 s each on 8 vCPUs (AMD EPYC, Intel Xeon).", "r²SCAN+rVV10 relaxation, 5 runs (119 atoms): 122 to 904 s each on 8 vCPUs (AMD EPYC).", "run in the DFT code that needed more memory, 2 runs: 508 to 558 s each on 8 vCPUs (AMD EPYC).", "r²SCAN+rVV10 single point (119 atoms): 450 s on 16 vCPUs (AMD EPYC).", "r²SCAN+rVV10 single point, 2 runs (119 atoms): 552 to 584 s each on 8 vCPUs (AMD EPYC).", "rev-vdW-DF2 relaxation (119 atoms): 781 s on 8 vCPUs (AMD EPYC).", "rev-vdW-DF2 single point (119 atoms): 169 s on 8 vCPUs (AMD EPYC).", "vdW-DF2 relaxation (119 atoms): 1,271 s on 8 vCPUs (AMD EPYC).", "vdW-DF2 single point (119 atoms): 179 s on 8 vCPUs (AMD EPYC)."]}